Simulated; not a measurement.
{"formula": "Y2Au4Al", "space_group": "R-3m", "property": "Bader charges", "method": {"name": "r²SCAN, with Bader's analysis of the density", "program": "our DFT code", "known_error": "In our tests on over 100 crystals, our DFT code's and VASP's mean charges of an element differed by 0.01 e in the median, and by about 0.3 e at most, in perchlorates, where our DFT code's match a calculation with all the electrons."}, "notes": ["Sites are numbered by element in the order of the structure's list, and are given only where an element's atoms differ by 0.05 e or more.", "A Bader charge is not an oxidation state: in a salt it's usually smaller, and in an alloy it also counts how the atoms share the space.", "Our own script averages the atoms' charges, and gives any maximum of the density on a bond between two like atoms of a non-metal or metalloid to those atoms.", "Electrons between the atoms, as in an electride, count as an atom's unless the density has a maximum there.", "The values leave out spin–orbit coupling."], "structure": {"cell": {"a": 4.486, "c": 25.527}, "sites": [["Y", "6c", 0, 0, 0.425], ["Au", "6c", 0, 0, 0.1854], ["Au", "6c", 0, 0, 0.3035], ["Al", "3a", 0, 0, 0]], "relaxed_in": "r²SCAN", "starting_structure": "a calculated one from the Alexandria database"}, "values": {"mean_charges_e": {"Y": 1.85, "Au": -1.31, "Al": 1.54}, "charges_of_unlike_sites_e": {"Au1": -0.93, "Au2": -1.69}, "mean_basin_volumes_Å3": {"Y": 15.4, "Au": 26.8, "Al": 10.4}}, "ground_state": {"method": "r²SCAN", "program": "our DFT code", "energy_above_hull_meV_per_atom": 76, "magnetic_order": "none"}, "run_times": {"this_property": ["Our DFT code, r²SCAN single point with Bader charges (7 atoms, 722 k-points): 20 s on 4 vCPUs (Intel Xeon)."]}}